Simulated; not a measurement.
{"reaction": "Cu(Me-amd)2 → Cu(Me-amd) + Me-amd", "what": "Loss of Me-amd from bis(N,N'-dimethylacetamidinato)copper as a radical, in the gas", "ligands": {"Me-amd": "N,N'-dimethylacetamidinato"}, "about": "Each species is calculated as one uncharged molecule in vacuum, in its lowest form found, whatever its form in a real solid, liquid or vapour. Molecules are chosen to fill series, and some have never been made.", "series": ["Loss of Me-amd from M(Me-amd)2 as a radical, in the gas", "Loss of X from CuX2 as a radical, in the gas"], "method": {"program": "The DFT code, in Gaussian basis sets, with all electrons and scalar relativity (X2C).", "structures": "Shapes, conformers and spins were searched with the learned potential OrbMol-v2. The lowest few of each spin were then relaxed in PBE0-D3(BJ), which also gave the harmonic vibrations. That used x2c-TZVPPall on C and H, and the energies' basis on other atoms.", "energies": "Single points on those structures, each with a search for lower electronic states, in x2c-TZVPPall (quadruple zeta from K on) with added diffuse functions, and with no counterpoise correction. Open shells are unrestricted, and so is a singlet where that lowers it. Each species has the spin that is lowest in ωB97M-V, which is the main method. ωB97M(2) is a double hybrid. Its second-order term can fail badly for a partly filled d shell, above all in the first row.", "thermal_terms": "An ideal gas at 1 bar, of rigid rotors with PBE0-D3(BJ)'s unscaled harmonic vibrations. The entropy of modes under about 100 cm⁻¹ is damped by Grimme's formula. Only one conformer counts, so entropies and free energies of floppy molecules are rough. All the methods share these terms, and the spin–orbit shift.", "charges_and_bond_orders": "Intrinsic charges and spin populations come from the DFT code's own form of intrinsic atomic orbitals, and bond orders are Wiberg–Mayer indices in similar orbitals.", "spin_orbit_coupling": "Only degenerate radicals' first-order lowering is counted, from their PBE0 orbitals, or for a free atom from the DFT code's built-in PBE atom."}, "check_against_measurements": "This reaction counts as unchecked, as the check had too few cases like it. On 30 measured transition metals' bond enthalpies (nearly all to F, Cl or methyl, and none of them to Zr or Hf), ωB97M-V is off by a mean of 18 kJ/mol (4.8%), and passes the marks that were set beforehand.", "check_of_the_search": "Of 139 random reactions that were searched again, with 2.5 times the effort and other random starts, 0 of 263 species and 2 of 32 saddles came out over 4 kJ/mol lower. The largest fall in a barrier was 41 kJ/mol (13%). The reaction enthalpies moved by a mean of 0.1 kJ/mol (0.04%). That leaves out 1 whose repeat hadn't ended.", "products_less_reactants": {"enthalpy_at_298_K_kJ_per_mol": {"ωB97M-V": 266.7, "PBE0-D3(BJ)": 278.9, "r²SCAN-D4": 292.4, "ωB97M(2)": 257.8}, "agreement": "The 4 values agree on its sign. They span 35 kJ/mol, or 13% of ωB97M-V's.", "no_value": {"CCSD(T)": "A run failed, or lacked memory."}, "its_parts_kJ_per_mol": {"ωB97M-V electronic energy": 278.1, "spin–orbit shift": 0.0, "PBE0-D3(BJ) zero-point energy": -8.7, "heating to 298 K": -2.7}, "PBE0-D3(BJ)_entropy_at_298_K_J_per_mol_K": 170, "ωB97M-V_Gibbs_energy_at_1_bar_kJ_per_mol": {"298 K": 216, "500 K": 177, "700 K": 137}, "D3(BJ)_dispersion's_part_of_PBE0's_value_kJ_per_mol": 15.2}, "the_broken_bond_in_PBE0-D3(BJ)": {"ligand": "Me-amd", "binds": "by 2 of its 2 possible donor atoms", "distances_Å": {"Cu–N": [1.985, 1.987]}, "sum_of_those_bonds'_orders": 0.64, "ligand's_intrinsic_charge_e": -0.58, "ligand's_Bader_charge_e": -0.55, "electronic_energy_to_part_the_unrelaxed_fragments_kJ_per_mol": 325, "their_relaxation_afterwards_kJ_per_mol": {"the rest": -5, "the ligand": -30}}, "ceilings_on_the_rate": {"method": "A rough ceiling, as no path was searched: the equilibrium constant, times the rate at which the two products would rejoin if every collision of hard spheres 5 Å across did so, and at most kT/h. A barrier to rejoining, a change of spin or the need to line up makes the real rate lower, perhaps by powers of ten. It's the forward rate alone, in the high-pressure limit, so a small molecule at a reactor's pressure can be far slower, and a surface far faster. The rates aren't checked against measurements, and an error of 10 kJ/mol changes one 8-fold at 300 °C. The methods share their entropies, whose error can be tenfold too, and isn't in the spread.", "200 °C": {"log10_of_the_rate_per_s": {"ωB97M-V": -10.4, "PBE0-D3(BJ)": -11.7, "r²SCAN-D4": -13.2, "ωB97M(2)": -9.4}, "spread_across_methods_in_powers_of_ten": 3.8, "in_ωB97M-V": {"set_by": "the products' parting", "ΔH_kJ_per_mol": 265, "log10_of_the_prefactor_of_exp(−ΔH/RT)_per_s": 18.8}}, "300 °C": {"log10_of_the_rate_per_s": {"ωB97M-V": -5.1, "PBE0-D3(BJ)": -6.2, "r²SCAN-D4": -7.5, "ωB97M(2)": -4.3}, "spread_across_methods_in_powers_of_ten": 3.1, "in_ωB97M-V": {"set_by": "the products' parting", "ΔH_kJ_per_mol": 264, "log10_of_the_prefactor_of_exp(−ΔH/RT)_per_s": 18.9}}, "400 °C": {"log10_of_the_rate_per_s": {"ωB97M-V": -1.4, "PBE0-D3(BJ)": -2.3, "r²SCAN-D4": -3.4, "ωB97M(2)": -0.7}, "spread_across_methods_in_powers_of_ten": 2.7, "in_ωB97M-V": {"set_by": "the products' parting", "ΔH_kJ_per_mol": 262, "log10_of_the_prefactor_of_exp(−ΔH/RT)_per_s": 19.0}}}, "species": [{"species": "Cu(Me-amd)2", "name": "bis(N,N'-dimethylacetamidinato)copper", "formula": "C8H18CuN4", "spin": "doublet", "⟨S²⟩_in_ωB97M-V": 0.753, "starts_relaxed": {"by the learned potential": 32, "by DFT, until clearly higher": 1}, "in_PBE0-D3(BJ)": {"bonds_to_the_centre": [{"ligand": "Me-amd", "count": 2, "binds": "by 2 of its 2 possible donor atoms", "distances_Å": {"Cu–N": [1.985, 1.987]}, "sum_of_those_bonds'_orders": 0.64, "ligand's_intrinsic_charge_e": -0.58}], "angles_degrees": {"N–Cu–N": [67, 113, 180]}, "centre's_charge_e": {"intrinsic": 1.15, "Bader": 1.1}, "centre's_intrinsic_spin_population": 0.64, "dipole_moment_D": 0.01, "highest_filled_level_eV": -5.24, "orbital_gap_eV": 4.14, "zero_point_energy_kJ_per_mol": 684.3, "entropy_at_298_K_J_per_mol_K": 589, "strongest_harmonic_infrared_bands_[cm⁻¹,km/mol]": [[1272, 177], [1438, 217], [1620, 941], [2978, 531], [3026, 112]], "atoms_Å": "Cu 0.000 0.000 0.000; C 0.313 2.102 2.480; N 0.098 0.874 1.779; C -0.160 -0.271 2.383; C -0.260 -0.411 3.867; N -0.313 -1.250 1.512; C -0.604 -2.608 1.861; H 1.185 2.068 3.148; H -0.552 2.408 3.085; H 0.495 2.899 1.758; H -1.050 0.237 4.251; H 0.673 -0.092 4.337; H -0.471 -1.435 4.166; H -1.560 -2.721 2.389; H 0.176 -3.069 2.481; H -0.674 -3.199 0.948; C 0.605 2.608 -1.861; N 0.315 1.250 -1.512; C 0.159 0.272 -2.383; C 0.261 0.412 -3.867; N -0.101 -0.873 -1.779; C -0.309 -2.102 -2.479; H 0.692 3.196 -0.947; H -0.183 3.075 -2.467; H 1.552 2.719 -2.404; H 0.457 1.439 -4.167; H 1.062 -0.225 -4.249; H -0.666 0.078 -4.339; H -1.168 -2.066 -3.163; H -0.508 -2.895 -1.758; H 0.565 -2.415 -3.067"}}, {"species": "Cu(Me-amd)", "name": "(N,N'-dimethylacetamidinato)copper", "formula": "C4H9CuN2", "spin": "singlet", "spins_tried": ["singlet", "triplet"], "starts_relaxed": {"by the learned potential": 30, "by DFT, until clearly higher": 2}, "in_PBE0-D3(BJ)": {"bonds_to_the_centre": [{"ligand": "Me-amd", "count": 1, "binds": "by 2 of its 2 possible donor atoms", "distances_Å": {"Cu–N": [1.998, 2.003]}, "sum_of_those_bonds'_orders": 0.68, "ligand's_intrinsic_charge_e": -0.61}], "angles_degrees": {"N–Cu–N": [68]}, "centre's_charge_e": {"intrinsic": 0.61, "Bader": 0.57}, "dipole_moment_D": 0.3, "highest_filled_level_eV": -5.13, "orbital_gap_eV": 3.56, "zero_point_energy_kJ_per_mol": 341.4, "entropy_at_298_K_J_per_mol_K": 397, "strongest_harmonic_infrared_bands_[cm⁻¹,km/mol]": [[1428, 173], [1577, 525], [2969, 148], [2978, 106], [3020, 61]], "atoms_Å": "Cu 0.000 0.000 0.000; C 0.724 -2.687 -1.802; N -0.009 -1.637 -1.154; C -1.326 -1.531 -1.230; C -2.192 -2.481 -2.001; N -1.847 -0.509 -0.567; C -3.260 -0.265 -0.552; H 0.616 -2.678 -2.895; H 1.785 -2.560 -1.588; H 0.446 -3.690 -1.450; H -2.912 -2.957 -1.332; H -1.613 -3.255 -2.499; H -2.768 -1.935 -2.752; H -3.673 -0.065 -1.551; H -3.837 -1.097 -0.122; H -3.464 0.613 0.059"}}, {"species": "Me-amd", "name": "the neutral radical of the N,N'-dimethylacetamidinato ligand", "formula": "C4H9N2", "smiles": "C[N]C(C)=NC", "spin": "doublet", "⟨S²⟩_in_ωB97M-V": 0.786}], "run_times": ["search over shapes, conformers and spins, with the learned potential OrbMol-v2, 3 runs (15 to 31 atoms): 58 to 193 s each on 4 vCPUs (AMD EPYC).", "PBE0-D3(BJ) relaxations and vibrations, in the DFT code (31 atoms): 597 s on 16 vCPUs (AMD EPYC).", "single points in four functionals, with PBE0's charges and bond orders, in the DFT code (31 atoms): 589 s on 16 vCPUs (Intel Xeon).", "PBE0-D3(BJ) relaxations and vibrations, in the DFT code (16 atoms): 231 s on 8 vCPUs (AMD EPYC).", "single points in four functionals, with PBE0's charges and bond orders, in the DFT code (16 atoms): 340 s on 8 vCPUs (AMD EPYC).", "PBE0-D3(BJ) relaxations and vibrations, in the DFT code (15 atoms): 69 s on 4 vCPUs (AMD EPYC).", "single points in four functionals, with PBE0's charges and bond orders, in the DFT code (15 atoms): 68 s on 4 vCPUs (AMD EPYC).", "CCSD(T), not tried on CPUs once it had given no value on a GPU: 2 s on 4 vCPUs (AMD EPYC).", "CCSD(T) in a triple-zeta basis, and MP2 in a quadruple-zeta one, in the DFT code, 3 runs (15 to 16 atoms): 331 to 522 s each on 16 vCPUs (AMD EPYC).", "PBE0-D3(BJ) single points of the two unrelaxed fragments, in the DFT code (16 atoms): 28 s on 8 vCPUs (AMD EPYC)."]}